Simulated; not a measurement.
{"formula": "C8H8BrNO2", "space_group": "P2_1", "property": "band gap under pressure", "method": {"name": "r²SCAN+rVV10, from cells of slightly less and more volume with the shape and atoms relaxed, at 0 K", "program": "dft", "known_error": "In our tests of r²SCAN on nine mostly stiff crystals without moments, the gap's dE/d ln V was on average 1.0 eV from the measured one and its dE/dP 7 meV per GPa, though a soft crystal's error per GPa can be many times that."}, "notes": ["Its molecules, chains or layers are only weakly bound to one another, so the modulus, and any slope per GPa, is rough.", "The remaining notes are on the crystal's structure and ground state.", "In a crystal of molecules, the gap in r²SCAN+rVV10 was typically 35 to 45% narrower than by G₀W₀ in our tests."], "caution": "Some of these results are doubtful; see the notes after them.", "structure": {"cell": {"a": 3.81, "b": 9.114, "c": 11.764, "beta": 98.05}, "sites": [["C", "2a", 0.0077, 0, 0.205], ["C", "2a", 0.05, 0.082, 0.3062], ["C", "2a", 0.104, 0.0595, 0.1064], ["C", "2a", 0.1771, 0.2231, 0.3074], ["C", "2a", 0.2446, 0.2024, 0.1044], ["C", "2a", 0.2738, 0.286, 0.2072], ["C", "2a", 0.4077, 0.4364, 0.2101], ["C", "2a", 0.4998, 0.1562, 0.6853], ["H", "2a", 0.0662, -0.0033, 0.0275], ["H", "2a", 0.1025, 0.3904, 0.7969], ["H", "2a", 0.2085, 0.2867, 0.3857], ["H", "2a", 0.2139, 0.1574, 0.685], ["H", "2a", 0.3755, 0.1788, 0.9447], ["H", "2a", 0.3704, 0.7207, 0.2426], ["H", "2a", 0.4824, 0.3466, 0.0094], ["H", "2a", 0.4349, 0.6987, 0.3954], ["O", "2a", 0.3711, 0.508, 0.3073], ["O", "2a", 0.4597, 0.9954, 0.8675], ["N", "2a", 0.3318, 0.2551, 0.0038], ["Br", "2a", 0.0702, 0.4975, 0.5569]], "relaxed_in": "r²SCAN+rVV10", "starting_structure": "a measured one from the Crystallography Open Database"}, "values": {"gap_slope_with_pressure_meV_per_GPa": -16.9, "gap_slope_with_log_volume_eV": 0.2, "least_direct_gap_slope_with_log_volume_eV": 0.55, "hydrostatic_bulk_modulus_GPa": 11.7}, "ground_state": {"method": "r²SCAN+rVV10", "program": "dft", "energy_above_hull_meV_per_atom": 258, "band_gap_eV": 2.6, "magnetic_order": "none"}, "notes_on_the_results": {"notes": ["With 2% less and more volume (steps of 0.02 in ln V), and the shape and atoms relaxed, the pressure changes by +0.25 and −0.21 GPa, which is a bulk modulus of 11.7 GPa. Each 1% of volume changes a by 0.55%, b by 0.13% and c by 0.29%, and the angles too.", "The r²SCAN+rVV10 gap changes by −5 meV when squeezed and by +3 meV when stretched, so dE/d ln V is 0.20 eV and dE/dP is −16.9 meV per GPa.", "The least direct gap changes by −11 meV when squeezed and by +11 meV when stretched, so its dE/d ln V is 0.55 eV and its dE/dP is −47.5 meV per GPa.", "A slope of under 1 eV in the volume is within the method's error, so even its sign is unsure.", "The remaining notes are on the crystal's structure and ground state.", "Its volume ends 8% smaller than in the measured structure from which it began. The calculation leaves out thermal and zero-point expansion."]}, "run_times": {"this_property": ["r²SCAN+rVV10 relaxation in a fixed cell, 9 runs (40 atoms, 108 k-points): from 24 s (5 steps) to 1.9 min (9 steps) on 16 vCPUs, summing to 7.4 min.", "r²SCAN+rVV10 single point with band energies, 3 runs (40 atoms, 24 k-points, bands at 24 k-points): 8 to 11 s each on 16 vCPUs, summing to 28 s.", "Together these used 2.1 vCPU-hours."]}}